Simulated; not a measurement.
{"material": "amorphous Si₇₈Y₂₂ oxynitride with 78% N", "family": "silicate glasses and oxynitrides", "design": {"base": "Si", "second": "Y", "second_percent": 22, "third": null, "third_percent": 0, "fourth": null, "fourth_percent": 0, "nitrogen": 78}, "nominal_atomic_percent": {"N": 44.95, "O": 12.68, "Si": 33.05, "Y": 9.32}, "method": "One cell of this glass, which learned potentials quenched from the melt and DFT then relaxed. One cell's values scatter about the glass's. Springs kept the hot anions from pairing. So fast a quench leaves more disorder than a real glass has, and the composition may really crystallise or unmix. VASP then calculated the cells in r²SCAN+rVV10 at one k-point, without spin. A cell counts as relaxed if no force is over 0.15 eV/Å. A learned potential proposes how the ions follow a strain or a field, and directions in which it slides are pinned. That can leave one cell's modulus a fifth too high. The moduli are Voigt's averages, an upper bound. Neighbours are counted within 1.32 times the cation's usual distance to its three nearest anions, and their means are over the cations. The mean bond length averages each kind of bond's median. The formation energy is from the elements' crystals and molecules, whose runs had their own cutoff and k-meshes, with no correction. The electrons' responses are plain r²SCAN's. The spectrum is of independent electrons on a finer mesh, with the empty bands raised by HSE06's shift. Tauc's line is fitted where α is 30,000 to 200,000 per cm, and no gap is given where it ends well below the cells' lowest transitions. The index is at 633 nm, from ε∞ in a finite field, with that spectrum's dispersion.", "check_against_measurements": {"summary": "Against measurements on dense films and bulk glasses of oxides and oxynitrides, this method's mean error, and its root-mean-square error in a change, were: density 1% low and 5% (45 cases); Young's modulus 18% low and 21% (29 cases); index 1% high and 3% (34 cases); dielectric constant κ 3% low and 37% (76 cases); Tauc gap 13% low and 23% (31 cases, and 1 with no value). Over amorphous materials of all sorts, they were 1% high and 2% for 50 bond lengths, and 1% high and 13% for 53 coordination numbers. No formation energy or thermal conductivity was compared.", "properties": {"density": {"bar": "met", "least_change_taken_as_resolved": "12%"}, "Young's modulus": {"bar": "missed, with an error in a change of 21% (23% among films), against a bar of 11% and 64% for predicting no change", "least_change_taken_as_resolved": "26%"}, "refractive index": {"bar": "missed, with an error in a change of 4.1% among films, against a bar of 3.5% and 19% for predicting no change", "least_change_taken_as_resolved": "7%"}, "dielectric constant κ": {"bar": "missed, with an error in a change of 37% (45% among films), against a bar of 15% and 90% for predicting no change", "least_change_taken_as_resolved": "45%"}, "Tauc gap": {"bar": "missed, with an error in a change of 23%, against a bar of 9% and 39% for predicting no change", "least_change_taken_as_resolved": "26%"}, "mean bond length": {"bar": "missed, with an error in a change of 2.7% among films, against a bar of 2% and 22% for predicting no change", "least_change_taken_as_resolved": "4%"}, "mean coordination number": {"bar": "missed, with an error in a change of 13% (15% among films), against a bar of 10% and 69% for predicting no change", "least_change_taken_as_resolved": "17%"}}}, "atoms_in_the_cell": {"N": 45, "O": 12, "Si": 33, "Y": 9}, "density_g_per_cm3": 3.681, "youngs_modulus_gpa": 207.538, "mean_coordination": 4.667, "mean_bond_length_angstrom": 1.967, "formation_energy_ev_per_atom": -1.66, "static_dielectric_constant": 11.655, "refractive_index": 2.068, "tauc_gap_ev": 4.472, "bulk_modulus_gpa": 141.191, "shear_modulus_gpa": 82.683, "electronic_dielectric_constant": 4.141, "hse06_gap_between_levels_at_gamma_ev": 4.214, "failures": [], "structure_from_the_learned_potential": {"cubic_cell_side_angstrom": 10.479, "positions_angstrom": {"N": [[2.024, 7.94, 9.408], [8.676, 2.38, 3.616], [3.865, 0.828, 0.177], [4.852, 4.517, 7.582], [10.046, 4.651, 8.376], [8.114, 2.236, 0.849], [0.669, 8.444, 2.292], [7.683, 10.295, 3.567], [1.846, 8.371, 6.565], [5.149, 10.11, 2.388], [3.85, 10.068, 8.242], [9.832, 7.66, 8.14], [3.33, 6.006, 5.951], [9.057, 10.296, 10.162], [7.324, 4.497, 2.317], [5.315, 4.876, 4.518], [9.566, 6.179, 0.173], [2.496, 0.83, 5.982], [10.26, 3.727, 1.872], [2.336, 4.792, 3.687], [6.364, 6.229, 10.465], [3.871, 5.688, 9.841], [2.062, 5.623, 8.212], [2.931, 2.982, 9.281], [4.592, 4.842, 1.919], [0.325, 1.109, 1.327], [6.421, 0.68, 9.85], [4.679, 8.623, 10.357], [5.1, 1.854, 7.917], [2.672, 2.926, 1.676], [9.562, 8.485, 4.468], [8.628, 3.046, 6.644], [1.731, 5.578, 0.985], [1.216, 2.122, 3.817], [9.878, 6.012, 2.928], [5.292, 3.3, 10.335], [9.951, 1.963, 9.078], [6.939, 1.253, 5.607], [5.816, 2.374, 3.343], [1.228, 3.241, 6.522], [0.639, 10.068, 8.431], [4.657, 7.394, 8.082], [7.346, 8.363, 6.176], [7.061, 8.599, 8.902], [6.865, 7.901, 3.438]], "O": [[3.551, 3.006, 5.149], [8.347, 0.338, 7.593], [2.724, 9.516, 1.591], [3.648, 7.618, 3.077], [7.282, 8.989, 1.083], [0.57, 5.76, 6.047], [7.569, 3.292, 9.01], [2.222, 9.712, 4.072], [7.906, 6.233, 8.119], [4.307, 9.28, 5.511], [9.862, 0.767, 5.666], [1.469, 7.278, 4.238]], "Si": [[8.076, 7.817, 7.64], [8.524, 1.401, 6.257], [7.21, 1.496, 3.919], [5.807, 4.116, 3.023], [0.937, 4.696, 7.345], [9.054, 3.265, 8.258], [0.037, 5.435, 1.404], [4.471, 3.271, 8.596], [2.707, 9.681, 5.686], [8.501, 3.276, 2.182], [10.442, 7.488, 3.494], [4.239, 9.797, 1.03], [9.512, 1.447, 0.268], [7.934, 8.659, 4.591], [5.773, 7.496, 9.518], [4.775, 0.697, 9.155], [5.13, 5.125, 0.307], [3.6, 4.677, 4.81], [9.625, 0.313, 8.593], [7.416, 9.782, 10.115], [3.552, 2.496, 0.276], [1.829, 6.818, 5.76], [3.648, 8.54, 8.942], [2.86, 4.715, 2.112], [2.006, 2.306, 5.345], [1.025, 2.47, 2.13], [3.836, 5.836, 7.825], [6.831, 2.381, 10.172], [2.274, 6.11, 9.888], [6.631, 9.383, 2.569], [0.9, 8.44, 8.02], [9.376, 6.125, 8.964], [2.302, 8.478, 2.925]], "Y": [[6.25, 3.405, 6.259], [3.902, 1.248, 3.434], [7.803, 6.598, 1.669], [5.895, 10.066, 6.867], [1.924, 1.436, 8.056], [5.048, 7.266, 4.644], [0.784, 9.406, 0.388], [10.165, 0.17, 3.674], [10.352, 4.091, 4.412]]}}, "structure_relaxed_by_dft": {"cubic_cell_side_angstrom": 10.477, "positions_angstrom": {"N": [[2.017, 7.932, 9.411], [8.676, 2.374, 3.623], [3.881, 0.832, 0.189], [4.85, 4.51, 7.548], [10.02, 4.654, 8.35], [8.11, 2.233, 0.849], [0.683, 8.461, 2.301], [7.736, 10.286, 3.523], [1.844, 8.375, 6.564], [5.177, 10.127, 2.401], [3.811, 10.072, 8.25], [9.828, 7.65, 8.132], [3.326, 6.019, 5.956], [9.063, 10.293, 10.163], [7.324, 4.486, 2.322], [5.304, 4.898, 4.502], [9.565, 6.168, 0.173], [2.503, 0.845, 5.987], [10.261, 3.731, 1.887], [2.344, 4.804, 3.681], [6.36, 6.235, 10.473], [3.875, 5.666, 9.815], [2.055, 5.634, 8.207], [2.938, 2.972, 9.267], [4.595, 4.832, 1.907], [0.329, 1.118, 1.323], [6.422, 0.687, 9.83], [4.673, 8.628, 10.367], [5.089, 1.845, 7.895], [2.675, 2.924, 1.674], [9.581, 8.47, 4.499], [8.568, 3.025, 6.623], [1.74, 5.569, 0.984], [1.24, 2.107, 3.809], [9.881, 6.022, 2.923], [5.29, 3.295, 10.328], [9.93, 1.964, 9.054], [6.938, 1.161, 5.586], [5.814, 2.387, 3.416], [1.199, 3.255, 6.504], [0.642, 10.061, 8.428], [4.658, 7.404, 8.096], [7.339, 8.333, 6.162], [7.063, 8.607, 8.891], [6.878, 7.895, 3.43]], "O": [[3.548, 3.029, 5.159], [8.335, 0.307, 7.596], [2.737, 9.563, 1.628], [3.672, 7.642, 3.096], [7.263, 8.97, 1.06], [0.568, 5.768, 6.03], [7.57, 3.324, 9.027], [2.24, 9.732, 4.092], [7.886, 6.24, 8.126], [4.316, 9.286, 5.53], [9.863, 0.762, 5.683], [1.484, 7.288, 4.227]], "Si": [[8.075, 7.815, 7.634], [8.501, 1.371, 6.26], [7.224, 1.468, 3.909], [5.804, 4.121, 3.022], [0.924, 4.712, 7.342], [9.023, 3.271, 8.23], [0.045, 5.436, 1.406], [4.481, 3.273, 8.583], [2.717, 9.688, 5.717], [8.502, 3.265, 2.185], [10.446, 7.491, 3.495], [4.258, 9.807, 1.046], [9.51, 1.45, 0.26], [7.952, 8.65, 4.585], [5.778, 7.503, 9.524], [4.762, 0.697, 9.149], [5.133, 5.121, 0.297], [3.598, 4.704, 4.81], [9.622, 0.303, 8.588], [7.421, 9.788, 10.103], [3.553, 2.498, 0.271], [1.83, 6.83, 5.754], [3.634, 8.542, 8.956], [2.869, 4.712, 2.107], [2.002, 2.315, 5.347], [1.025, 2.475, 2.127], [3.842, 5.835, 7.82], [6.834, 2.387, 10.16], [2.279, 6.107, 9.887], [6.652, 9.378, 2.562], [0.899, 8.431, 8.025], [9.362, 6.12, 8.96], [2.312, 8.494, 2.948]], "Y": [[6.136, 3.295, 6.167], [3.86, 1.244, 3.431], [7.796, 6.585, 1.676], [5.913, 10.034, 6.906], [1.898, 1.447, 8.055], [5.076, 7.281, 4.679], [0.82, 9.428, 0.399], [10.193, 0.16, 3.69], [10.319, 4.087, 4.431]]}}, "run_times": ["melt and quench on the learned potential PET-MAD-S 1.6 (with VASP's single points, to correct its pressure), 6 runs (97 to 99 atoms): 2,909 to 5,270 s each on 4 vCPUs (AMD EPYC, Intel Xeon).", "r²SCAN+rVV10 relaxation in VASP, 6 runs (97 to 99 atoms): 177 to 574 s each on 16 vCPUs (AMD EPYC, Intel Xeon).", "r²SCAN response to a field in VASP, 4 runs (97 to 99 atoms): 1,291 to 1,931 s each on 16 vCPUs (AMD EPYC).", "r²SCAN+rVV10 force constants in VASP, 4 runs (97 to 99 atoms): 329 to 759 s each on 16 vCPUs (AMD EPYC, Intel Xeon).", "r²SCAN+rVV10 elastic constants in VASP, 6 runs (97 to 99 atoms): 440 to 1,134 s each on 16 vCPUs (AMD EPYC, Intel Xeon).", "HSE06 levels in VASP, 4 runs (97 to 99 atoms): 159 to 210 s each on 16 vCPUs (AMD EPYC, Intel Xeon).", "r²SCAN optical spectrum in VASP, 4 runs (97 to 99 atoms): 398 to 796 s each on 16 vCPUs (AMD EPYC)."]}